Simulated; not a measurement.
{"formula": "Y12Co5Ge", "space_group": "Immm", "property": "altermagnetism and spin splitting", "method": {"name": "r²SCAN", "program": "dft", "known_error": "Its classing of a given order agreed with a second analysis for all 137 antiferromagnets in our tests, so it is as sure as the calculated order and structure."}, "notes": ["The remaining notes are on the crystal's structure and ground state.", "r²SCAN puts the magnetic metals Cr, Fe and Co too low in energy beside many of their compounds, so one that has been made can seem unstable, most of all where that element is among its competing phases.", "r²SCAN can give a metal moments that are too large, or that the real one lacks, and can choose the wrong order."], "values": {"is_altermagnet": false, "largest_spin_moment_within_a_sphere_μB": 1.51}, "structure": {"cell": {"a": 9.414, "b": 9.517, "c": 9.776}, "sites": [["Y", "8l", 0, 0.1961, 0.2183], ["Y", "8m", 0.3003, 0, 0.3167], ["Y", "8n", 0.2862, 0.1823, 0], ["Co", "2a", 0, 0, 0], ["Co", "4g", 0, 0.381, 0], ["Co", "4j", 0.5, 0, 0.1104], ["Ge", "2c", 0.5, 0.5, 0]], "relaxed_in": "r²SCAN", "starting_structure": "a guess, made by putting other elements into a known structure and scaling its cell"}, "ground_state": {"method": "r²SCAN", "program": "dft", "energy_above_hull_meV_per_atom": 24, "magnetic_order": "antiferromagnetic"}, "notes_on_the_results": {"notes": ["In the calculated order, spins are parallel out to 3.97 Å, and opposed in all of the Co1–Co3 pairs at 4.83 Å and in none of the Co1–Co2 pairs at 5.89 Å. An element's sites are numbered as they come in the structure. The real crystal's pattern can be another.", "It isn't an altermagnet, since a translation takes one spin's atoms to the other's, which makes the two spins' bands the same at every k-point. None of the orders that were searched is one."]}}